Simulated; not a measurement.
{"formula": "LuOs2Al10", "space_group": "Cmcm", "property": "optical response and colour of a metal", "method": {"name": "r²SCAN", "program": "dft", "known_error": "In our tests on 21 metals, its reflectance near 633 nm missed the measured one by 4 percentage points in the median, but by 19 to 28 in copper, TiN and AuAl₂, and in an earlier test by 38 in VN."}, "notes": ["The spectrum is that of independent particles, without local fields or spin–orbit coupling. The free electrons' damping isn't calculated, but taken as 0.1 eV. The transitions between bands are smeared by 0.1 eV, and their lifetimes, which would smooth peaks and dips, are left out.", "A reflectance is a flat surface's at normal incidence, and the colour is that of its mirror reflection in daylight. They and ε are means over polarisations. The film is free-standing and has that mean ε, and the sunlight is AM1.5G. The sphere is far smaller than the wavelength, and a value for a range is a mean over photon energy.", "The lowest plasmon is taken as the first energy at which ε₁ rises through zero with an ε₂ under 2, or under 5 if that zero is sharp. The strongest peak of energy loss can lie far higher. Over 8 eV ε₁ often grazes zero, so the plasmon can be many eV wide, and another zero could have counted. Its energy hasn't been tested against measurement."], "values": {"unscreened_plasma_energy_of_free_electrons_eV": 2.17, "least_unscreened_plasma_energy_over_polarisations_eV": 1.87, "polarisation_of_plasmon_and_onset": "along b", "lowest_plasmon_eV": 18.06, "interband_onset_eV": null, "reflectance_percent": {"450 nm": 57, "550 nm": 57, "633 nm": 55, "650 nm": 54}, "permittivity_at_633_nm": {"ε1": 14, "ε2": 29}, "interband_ε2": {"0.5 eV": 40, "0.75 eV": 28, "1 eV": 32, "1.25 eV": 30, "1.5 eV": 25, "2 eV": 29, "3 eV": 23, "5 eV": 11}, "colour_CIELAB": {"L*": 80, "a*": -1, "b*": 0, "C*": 1}, "sunlight_absorbed_by_an_opaque_piece_percent": 44, "daylight_through_a_10_nm_film_percent": 14, "width_of_hyperbolic_range_eV": 0.0, "absorption_of_a_small_sphere_in_water_um2_per_um3": {"400 to 700 nm": 8.8, "700 to 1350 nm": 3.6}, "mean_interband_ε2_from_800_to_2500_nm": 30}, "structure": {"cell": {"a": 9.037, "b": 10.16, "c": 9.056}, "sites": [["Lu", "4c", 0, 0.1303, 0.25], ["Os", "8d", 0.25, 0.25, 0], ["Al", "8e", 0.2238, 0, 0], ["Al", "8f", 0, 0.1551, 0.6003], ["Al", "8f", 0, 0.3764, 0.0483], ["Al", "8g", 0.1509, 0.6316, 0.25], ["Al", "8g", 0.2205, 0.3653, 0.25]], "relaxed_in": "r²SCAN", "starting_structure": "a measured one from the Crystallography Open Database"}, "ground_state": {"method": "r²SCAN", "program": "dft", "energy_above_hull_meV_per_atom": 0, "magnetic_order": "none"}, "notes_on_the_results": {"notes": ["The free electrons' plasma energy is 2.17 eV (1.9 along a, 2.4 along b and 2.2 along c). The plasmon is given for light polarised along b, where the crystal conducts best. That polarisation's ε₁ first rises through zero at 0.36 eV, but with an ε₂ of 60 that is too damped to count as a plasmon. The lowest zero that is sharp, or has little loss, is the plasmon at 18.06 eV.", "Up to 8 eV, the mean ε₂ of the transitions between bands has a local peak of 30 at 2.2 eV. For light polarised along b, the ε₂ of the transitions between bands is already over 1 at 0.3 eV, the lowest energy that is looked at, so no onset is given. A clear window, in which it stays under 1 just above the plasmon, is looked for only where the plasmon lies under 5 eV.", "At 633 nm, by axis, ε is 11 + 33i along a, 15 + 18i along b and 15 + 37i along c. Depending on the polarisation, it reflects 58% along a, 47% along b and 59% along c, a contrast of 12 points.", "The absorption of a small sphere of it in water has no strong, clear peak between 0.5 and 5 eV, but rises to 48 μm² per μm³ by 5 eV. The sphere's plasmon needs ε₁ near −3.5 and a small ε₂.", "From 2.57 eV to 3.33 eV, ε₁ is negative for one polarisation and positive for another, and that is the widest of several such stretches. But to count as hyperbolic it has to be larger in size than ε₂ in both, and no such range is 0.05 eV wide. Within that stretch it comes nearest at 2.98 eV, where ε is −3.9 + 22i along a, 4.3 + 24i along b and −2.3 + 22i along c."]}, "run_times": {"this_property": ["r²SCAN single point with independent-particle optics (26 atoms, 150 k-points, 154 empty bands): 30 min on 16 vCPUs (AMD EPYC)."]}}